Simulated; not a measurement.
{"series": "Loss of hmds from MCl2(hmds) as a radical, in the gas", "what_changes": "the central atom, M", "about": "These values are gathered from the members' own records, and the series may have further members that aren't given here. A pair of members is compared in the methods that have both. The methods disagree on it if two put it in opposite orders, each by more than any stated margin, and it's otherwise too close to tell if one is within that margin. Signs are counted likewise. A percentage is null where the mean size is within the margin. Agreement between methods doesn't show that they're right.", "quantities": [{"quantity": "the reaction's enthalpy at 298 K, in kJ/mol", "methods_and_checks": [{"for": ["ScCl2(hmds)", "YCl2(hmds)"], "about": "Single points, in Gaussian bases, on PBE0-D3(BJ) structures, with shared vibrational and spin–orbit terms. CCSD(T) is in a triple-zeta basis, with MP2's correction to quadruple zeta. A member may never have been made. The check that follows covers only the members that are marked as within it. On 30 measured transition metals' bond enthalpies (nearly all to F, Cl or methyl, and none of them to Zr or Hf), ωB97M-V is off by a mean of 18 kJ/mol (4.8%), and passes the marks that were set beforehand."}, {"for": ["BCl2(hmds)", "AlCl2(hmds)", "GaCl2(hmds)", "InCl2(hmds)", "PCl2(hmds)", "AsCl2(hmds)", "SbCl2(hmds)", "BiCl2(hmds)"], "about": "Single points, in Gaussian bases, on PBE0-D3(BJ) structures, with shared vibrational and spin–orbit terms. CCSD(T) is in a triple-zeta basis, with MP2's correction to quadruple zeta. A member may never have been made. The check that follows covers only the members that are marked as within it. On 36 measured main-group bond enthalpies (nearly all to H, halogens or alkyls, and none of them to Ga or In), ωB97M-V is off by a mean of 10 kJ/mol (3.1%), and passes the marks that were set beforehand."}], "members": [{"member": "ScCl2(hmds)", "note": "ωB97M-V's reaction energy is 35 kJ/mol below CCSD(T)'s 525 (both electronic), so the main value is unsure.", "ωB97M-V": 483.6, "PBE0-D3(BJ)": 482.8, "r²SCAN-D4": 476.1, "ωB97M(2)": 500.5, "CCSD(T)": 518.2}, {"member": "YCl2(hmds)", "ωB97M-V": 505.1, "PBE0-D3(BJ)": 487.8, "r²SCAN-D4": 480.8, "ωB97M(2)": 501.6, "CCSD(T)": 512.0}, {"member": "BCl2(hmds)", "ωB97M-V": 557.6, "PBE0-D3(BJ)": 531.6, "r²SCAN-D4": 507.3, "ωB97M(2)": 556.1, "CCSD(T)": 548.6}, {"member": "AlCl2(hmds)", "ωB97M-V": 479.3, "PBE0-D3(BJ)": 454.8, "r²SCAN-D4": 442.1, "ωB97M(2)": 474.8, "CCSD(T)": 474.6}, {"member": "GaCl2(hmds)", "ωB97M-V": 383.1, "PBE0-D3(BJ)": 370.7, "r²SCAN-D4": 357.0, "ωB97M(2)": 394.4, "CCSD(T)": 398.3}, {"member": "InCl2(hmds)", "ωB97M-V": 326.0, "PBE0-D3(BJ)": 308.7, "r²SCAN-D4": 295.8, "ωB97M(2)": 334.1, "CCSD(T)": 332.8}, {"member": "PCl2(hmds)", "ωB97M-V": 363.7, "PBE0-D3(BJ)": 347.2, "r²SCAN-D4": 326.9, "ωB97M(2)": 367.9, "CCSD(T)": 360.3}, {"member": "AsCl2(hmds)", "ωB97M-V": 311.0, "PBE0-D3(BJ)": 304.4, "r²SCAN-D4": 286.8, "ωB97M(2)": 323.4, "CCSD(T)": 317.7}, {"member": "SbCl2(hmds)", "ωB97M-V": 305.8, "PBE0-D3(BJ)": 299.1, "r²SCAN-D4": 282.1, "ωB97M(2)": 318.4, "CCSD(T)": 315.2}, {"member": "BiCl2(hmds)", "ωB97M-V": 260.7, "PBE0-D3(BJ)": 257.4, "r²SCAN-D4": 242.7, "ωB97M(2)": 275.1, "CCSD(T)": 273.9}], "agreement": {"margin": 4.0, "all methods": {"on_each_member's_sign": {"agree": 10, "disagree": 0}, "on_each_pair's_order": {"agree": 43, "disagree": 1, "too_close_to_tell": 1}}, "PBE0-D3(BJ) against ωB97M-V": {"on_each_member's_sign": {"agree": 10, "disagree": 0}, "on_each_pair's_order": {"agree": 45, "disagree": 0}, "mean_difference": -13.1, "mean_absolute_difference_as_percent_of_the_mean_size": 3.3, "mean_absolute_difference_in_changes_between_members_as_percent_of_their_mean_size": 8.6}, "r²SCAN-D4 against ωB97M-V": {"on_each_member's_sign": {"agree": 10, "disagree": 0}, "on_each_pair's_order": {"agree": 45, "disagree": 0}, "mean_difference": -27.8, "mean_absolute_difference_as_percent_of_the_mean_size": 7.0, "mean_absolute_difference_in_changes_between_members_as_percent_of_their_mean_size": 11.2}, "ωB97M(2) against ωB97M-V": {"on_each_member's_sign": {"agree": 10, "disagree": 0}, "on_each_pair's_order": {"agree": 44, "disagree": 0, "too_close_to_tell": 1}, "mean_difference": 7.04, "mean_absolute_difference_as_percent_of_the_mean_size": 2.2, "mean_absolute_difference_in_changes_between_members_as_percent_of_their_mean_size": 7.7}, "CCSD(T) against ωB97M-V": {"on_each_member's_sign": {"agree": 10, "disagree": 0}, "on_each_pair's_order": {"agree": 43, "disagree": 1, "too_close_to_tell": 1}, "mean_difference": 7.57, "mean_absolute_difference_as_percent_of_the_mean_size": 2.8, "mean_absolute_difference_in_changes_between_members_as_percent_of_their_mean_size": 11.5}}}, {"quantity": "the length of the bond that breaks, in Å", "methods_and_checks": ["Relaxed in PBE0-D3(BJ), in the DFT code. On 33 measured gas-phase bond lengths, PBE0-D3(BJ) is off by a mean of 0.009 Å (0.5%), and passes the marks that were set beforehand."], "members": [{"member": "ScCl2(hmds)", "PBE0-D3(BJ)": 1.978}, {"member": "YCl2(hmds)", "PBE0-D3(BJ)": 2.152}, {"member": "BCl2(hmds)", "PBE0-D3(BJ)": 1.397}, {"member": "AlCl2(hmds)", "PBE0-D3(BJ)": 1.769}, {"member": "GaCl2(hmds)", "PBE0-D3(BJ)": 1.81}, {"member": "InCl2(hmds)", "PBE0-D3(BJ)": 2.017}, {"member": "PCl2(hmds)", "PBE0-D3(BJ)": 1.66}, {"member": "AsCl2(hmds)", "PBE0-D3(BJ)": 1.807}, {"member": "SbCl2(hmds)", "PBE0-D3(BJ)": 2.002}, {"member": "BiCl2(hmds)", "PBE0-D3(BJ)": 2.106}]}]}